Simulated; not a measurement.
{"formula": "Y2Hf2O5Se2", "space_group": "I4/mmm", "property": "point defect", "of": {"defect": "F on Se's site"}, "method": {"name": "r²SCAN supercell at one k-point, searched from several starting structures in PBEsol, corrected for its size, and set against HSE06's band edges", "program": "VASP 6.6.1, with our DFT code for the band edges and the permittivity, and pydefect 0.10.1 for the correction"}, "notes": ["Charges from +1 to −1 were calculated, in a supercell of 99 atoms whose images lie 11.8 Å apart. There, at one mean-value k-point, away from Γ, VASP relaxed eleven defect structures with PBEsol, and then, with r²SCAN, the best at each charge that the defect held. A relaxation stops, often at its first step in the second functional, once it is predicted to gain under 4 meV more in the first or 8 meV in the second, and that gain is counted. One that runs out of steps may have up to 50 meV left. The size correction (after Kumagai and Oba) uses a static permittivity of 13.2 to 16.7 by axis.", "The remaining notes are on the crystal's structure and ground state.", "The gap in r²SCAN is typically 20 to 30% too narrow, by our tests.", "With spin–orbit coupling a gap in r²SCAN is usually too narrow, so it needn't be nearer the real one than the gap without."], "caution": "Some of these results are doubtful; see the notes after them.", "values": {"host_band_gap_eV": 3.1, "stable_charges": [1, 0], "transition_levels": [{"charges": "+1/0", "above_valence_band_eV": 3.06, "below_conduction_band_eV": 0.04, "kind": "shallow donor"}], "formation_energy_with_fermi_level_at_valence_band_top_eV": {"+1": -1.07, "0": 1.99}, "formation_energy_with_fermi_level_in_mid_gap_eV": 0.48, "growth_for_these_energies": {"favours_the_defect": "most", "chemical_potentials_from_elements_at_0_K_eV": {"F": -5.41, "Se": -2.5}, "in_equilibrium_with": ["the phases into which the crystal would decompose, in its place", "solid Y₂Se₃ from the Materials Project", "solid Y₂O₂Se from the Materials Project", "solid Y₃Se₄ (structure by analogy)", "solid Y₂OSeF₂ (structure by analogy)"]}}, "structure": {"cell": {"a": 3.944, "c": 24.362}, "sites": [["Y", "4e", 0, 0, 0.3343], ["Hf", "4e", 0, 0, 0.0796], ["O", "2a", 0, 0, 0], ["O", "8g", 0, 0.5, 0.1031], ["Se", "4e", 0, 0, 0.2065]], "relaxed_in": "r²SCAN", "starting_structure": "a calculated one, made by putting other elements into a structure from the Materials Project or the Crystallography Open Database and relaxing it with the learned potential PET-OMat"}, "ground_state": {"method": "r²SCAN", "program": "our DFT code", "energy_above_hull_meV_per_atom": 35, "magnetic_order": "none"}, "notes_on_the_results": {"notes": ["Aligned by the mean electrostatic potential, HSE06's valence-band top lies 0.28 eV below r²SCAN's, and its conduction-band bottom 0.23 eV above r²SCAN's, whose gap is 2.60 eV with the supercell's settings. These values leave out spin–orbit coupling, which narrows the ground state's gap by 0.14 eV. Unless it is said below, a deep level stays put while those edges move, so its depth changes by that edge's shift.", "The level (+1/0) is shallow: no deeper state of its electron was found by a search that began in PBEsol, and a hydrogen-like model with a calculated band mass of 0.67 free-electron masses binds it by roughly 0.038 eV.", "At a charge of +1, it has 1 Hf at 2.45 Å, 2 Y at 2.50 Å, 4 O at 2.52 to 2.92 Å and 2 Se at 3.66 Å, where Se had 5 Y at 2.96 to 3.12 Å, 1 Hf at 3.09 Å, 4 O at 3.20 Å and 4 Se at 3.50 Å (of which 3 Y are now 3.19 to 3.96 Å away and 2 Se are now 4.05 Å away), and lies 0.8 Å off the site.", "These energies put the crystal 35 meV per atom above its competing phases of other formulas, so it is taken as level with them, which narrows the chemical potentials' range or fixes them.", "At a charge of −1 the extra electrons spread widely from each of the search's usual starting structures that settled in PBEsol, whose conduction band lies too low. So four distorted starting structures were relaxed again at a k-point where that band lies 0.54 eV higher. None gave a settled structure with those electrons localised in the gap. A DX centre isn't ruled out.", "F₂ and O₂ are taken as no richer than at 1000 K and 1 bar, and all else is at 0 K. With the Fermi level less than 1.07 eV above the valence-band top its energy is below zero, so it would form until it had pushed the Fermi level back.", "Only the nearest neighbours are listed, so longer bonds may be left out. HSE06 often makes so wide a gap too narrow, by a few tenths of an eV or, in the widest, by over 2 eV, so levels may lie further from one edge or both than is given, and one just inside the true gap may be missed. The edges' error also passes into the formation energies of charged states, and of those with a shallow or localised carrier."], "on_the_method": {"known_error": "Twenty donors' levels were 0.15 eV from measured ones on average, but the seven deeper than 0.1 eV were 0.4 off and the worst 1.4; formation energies were 0.5 eV off for Schottky and Frenkel pairs, nearly all in halides, and a like calculation of neutral oxygen vacancies was 0.8 eV off."}}, "run_times": {"this_property": ["Our DFT code, HSE06 single point (11 atoms, 49 k-points): 27 s on 16 vCPUs (AMD EPYC).", "Our DFT code, r²SCAN single point with band energies (11 atoms, 144 k-points, bands at 4 k-points): 10 s on 4 vCPUs (AMD EPYC).", "Our DFT code, r²SCAN DFPT Γ-point phonons, permittivity and Born charges with their ground state (11 atoms, 100 k-points, further k-points of its own for the field's response): 35 s on 16 vCPUs (AMD EPYC).", "pydefect, finite-size charge corrections, 13 runs: 2 to 3 s each on 4 vCPUs (AMD EPYC), summing to 34 s.", "Its runs, timed or not, include those on the perfect crystal, and any on an element, but not those behind its hull of competing phases."]}}